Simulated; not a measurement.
{"formula": "C10H9N3O2S", "space_group": "P-1", "property": "Bader charges", "method": {"name": "r²SCAN+rVV10, with Bader's analysis of the density", "program": "our DFT code", "known_error": "In our tests on over 100 crystals, our DFT code's and VASP's mean charges of an element differed by 0.01 e in the median, and by about 0.3 e at most, in perchlorates, where our DFT code's match a calculation with all the electrons."}, "notes": ["Sites are numbered by element in the order of the structure's list, and are given only where an element's atoms differ by 0.05 e or more.", "A Bader charge is not an oxidation state: in a salt it's usually smaller, and in an alloy it also counts how the atoms share the space.", "Our own script averages the atoms' charges, and gives any maximum of the density on a bond between two like atoms of a non-metal or metalloid to those atoms.", "The remaining notes are on the crystal's structure and ground state.", "In a crystal of molecules, the gap in r²SCAN+rVV10 was typically 35 to 45% narrower than by G₀W₀ in our tests."], "values": {"mean_charges_e": {"C": 0.24, "H": 0.14, "O": -1.39, "N": -1.36, "S": 3.19}, "charges_of_unlike_sites_e": {"C1": -0.02, "C2": -0.22, "C3": -0.03, "C4": -0.02, "C5": -0.03, "C6": 0.54, "C7": -0.02, "C8": 0.58, "C9": 1.02, "C10": 0.58, "H1": 0.07, "H2": 0.54, "H3": 0.1, "H4": 0.07, "H5": 0.11, "H6": 0.06, "H7": 0.13, "H8": 0.11, "H9": 0.08, "N1": -1.51, "N2": -1.31, "N3": -1.26}, "mean_basin_volumes_Å3": {"C": 10.2, "H": 5.9, "O": 18.1, "N": 15.0, "S": 5.5}}, "structure": {"cell": {"a": 5.994, "b": 7.522, "c": 12.53, "alpha": 92.73, "beta": 107.65, "gamma": 111.99}, "sites": [["C", "2i", 0.0642, 0.3209, 0.4162], ["C", "2i", 0.0352, 0.0511, 0.6783], ["C", "2i", 0.1817, 0.1049, 0.3202], ["C", "2i", 0.2313, 0.2919, 0.3678], ["C", "2i", 0.1523, 0.8354, 0.5831], ["C", "2i", 0.1854, 0.7693, 0.9317], ["C", "2i", 0.2044, 0.0238, 0.6308], ["C", "2i", 0.3958, 0.7013, 0.0992], ["C", "2i", 0.4005, 0.2775, 0.9394], ["C", "2i", 0.3841, 0.7826, 0.8931], ["H", "2i", 0.1041, 0.4675, 0.4526], ["H", "2i", 0.0394, 0.2828, 0.9121], ["H", "2i", 0.0178, 0.7894, 0.8808], ["H", "2i", 0.3091, 0.079, 0.2819], ["H", "2i", 0.3975, 0.4145, 0.3659], ["H", "2i", 0.2804, 0.8119, 0.5443], ["H", "2i", 0.3936, 0.6611, 0.1807], ["H", "2i", 0.3703, 0.1472, 0.6293], ["H", "2i", 0.3743, 0.8098, 0.8079], ["O", "2i", 0.157, 0.6998, 0.2911], ["O", "2i", 0.2872, 0.4257, 0.7055], ["N", "2i", 0.1819, 0.2981, 0.8749], ["N", "2i", 0.1946, 0.7286, 0.035], ["N", "2i", 0.4075, 0.2376, 0.0428], ["S", "2i", 0.087, 0.2871, 0.7366]], "relaxed_in": "r²SCAN+rVV10", "starting_structure": "a measured one from the Crystallography Open Database"}, "ground_state": {"method": "r²SCAN+rVV10", "program": "our DFT code", "energy_above_hull_meV_per_atom": 267, "magnetic_order": "none"}, "notes_on_the_results": {"notes": ["The remaining notes are on the crystal's structure and ground state.", "Its volume ends 5% smaller than in the measured structure from which it began. The calculation leaves out thermal and zero-point expansion."]}, "run_times": {"this_property": ["Our DFT code, r²SCAN+rVV10 single point with Bader charges (50 atoms, 100 k-points): 25 s on 16 vCPUs (AMD EPYC)."]}}